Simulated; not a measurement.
{"formula": "V4Ru3Pt2", "space_group": "C2/m", "property": "magnetocrystalline anisotropy and orbital moments", "method": {"name": "r²SCAN with spin–orbit coupling, in the projected form, by second variation, summed by tetrahedra, without the spins' canting", "program": "dft", "known_error": "On 20 ferromagnetic metals in our tests, given their measured structures and orders, it had the measured easy direction for 16 and the anisotropy constant within a factor of two for 10, but another order can reverse its sign. r²SCAN has no unique form for spins that can tilt. On 60 random magnets with small cells, in the DFT code but with smearing, older PAW data and coarser k-meshes, the spin–orbit part in its multicollinear form, which we trust less, differed from the projected form's by a median of 21%, and had the other sign for 6."}, "notes": ["The anisotropy field is 2K/M, the magnetic hardness is √(K/μ₀M²), and the bound on the energy product is for a coercivity as large as that field.", "With so heavy an element, second variation can be a third off a self-consistent result.", "The anisotropy is for 0 K, and includes the dipolar energy. We haven't tested the orbital moments against measurements.", "An element's sites are numbered as they come in the structure.", "The remaining notes are on the crystal's structure and ground state.", "r²SCAN can give a metal moments that are too large, or that the real one lacks, and can choose the wrong order."], "values": {"anisotropy_constant_MJ_per_m3": 0.69, "anisotropy_energy_meV_per_magnetic_atom": 0.27, "easy_axis": "[0.82 0 1]", "hard_axis": "[1 0 −0.82]", "direction_is_clear_of_the_k_point_error": true, "anisotropy_field_T": 8.3, "magnetic_hardness_parameter": 4.46, "bound_on_the_energy_product_kJ_per_m3": 9, "spin_magnetisation_T": 0.21, "orbital_moments_μB": {"spins along [0.82 0 1]": {"V1": -0.003, "V2": 0.006, "Ru1": 0.016, "Ru2": 0.012, "Pt": -0.004}, "spins along b": {"V1": -0.007, "V2": 0.005, "Ru1": 0.017, "Ru2": 0.012, "Pt": -0.01}}}, "structure": {"cell": {"a": 8.358, "b": 3.876, "c": 7.946, "beta": 104.4}, "sites": [["V", "4i", 0.0105, 0, 0.3443], ["V", "4i", 0.3385, 0, 0.1127], ["Ru", "2a", 0, 0, 0], ["Ru", "4i", 0.3367, 0, 0.4348], ["Pt", "4i", 0.3326, 0, 0.7794]], "relaxed_in": "r²SCAN", "starting_structure": "a calculated one from the Alexandria database"}, "ground_state": {"method": "r²SCAN", "program": "dft", "energy_above_hull_meV_per_atom": 137, "magnetic_order": "ferromagnetic"}, "notes_on_the_results": {"notes": ["Spin–orbit coupling is added to the collinear state by second variation. In r²SCAN the spin moments within atomic spheres are V1 0.33, V2 0.93, Ru1 −0.25, Ru2 −0.22 μB. The magnetic atoms are taken to be those of V2.", "The easiest direction is [0.82 0 1]. Spins along b cost 0.269 meV per magnetic atom more, and along [1 0 −0.82], the hardest, 0.609. The barrier between the first two is K = 0.69 MJ/m³, to within about 0.10 from the k-points and how they are summed.", "In meV per magnetic atom, the energy along b less that along [0.82 0 1] is made of +0.190 from spin–orbit coupling in second variation with smearing, +0.080 from removing the smearing and −0.002 from the dipolar fields between the atoms (without a sample's shape). Half the change in each element's spin–orbit energy is V +0.019, Ru +0.054, Pt +0.120. That splits what two elements cause together equally between them, and would add up to the first part if second order were exact.", "Orbital moments are means over a site's atoms, projected on orthogonalised (Löwdin) atomic orbitals, in second variation, and positive where parallel to the atom's spin.", "The dipolar part is summed over the spin density of the run without spin–orbit coupling. It leaves out each atom's field on itself, taking an atom to be all the points that lie nearest to it.", "In its projected form, r²SCAN sees the spin density only along the direction that is being tested, so a tilt of the spins away from that direction has no exchange field. Symmetry lets the spins cant when they lie along some of these directions. The projected form leaves out the energy of that canting, which can exceed the whole anisotropy, and reverse its sign.", "The finest k-mesh has 8,100 points. The directions' energies are summed on it by tetrahedra, which have no smearing but converge more slowly with the k-mesh. The density, the spin and orbital moments and the elements' shares have a Gaussian smearing of 0.1 eV. The PAW data and the cutoff, of 627 eV, are the defaults of the DFT code."]}, "run_times": {"this_property": ["r²SCAN single point (9 atoms, 300 k-points, spin-polarised): 44 s on 8 vCPUs (Intel Xeon).", "NumPy and SciPy, dipolar sum over the spin density: 6 s on 8 vCPUs (Intel Xeon).", "r²SCAN single point with force-theorem magnetic anisotropy, continued from the converged state, 3 runs (9 atoms, 300 k-points, spin-polarised): from 2.1 min to 21 min (8,100-point k-mesh for the non-self-consistent bands) on 8 vCPUs (Intel Xeon), summing to 31 min.", "Together these used 4.3 vCPU-hours."]}}